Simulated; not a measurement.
{"title": "Fe dissolved in NiSi₂", "series": ["Fe in silicides, between the sites", "Fe in silicides, on a metal's site", "Fe in silicides, on a non-metal's site", "Guests in NiSi₂, between the sites", "Guests in NiSi₂, on the Ni site", "Guests in NiSi₂, on the Si site"], "method": "Plane-wave PAW DFT in our DFT code, in a neutral periodic cell of the ideal crystal, of fixed size, at 0 K, with no zero-point energy or spin–orbit coupling. The learned potential PET-MAD-S 1.6 proposed starting structures, and gives none of the values. r²SCAN relaxed them with quicker settings: a 2×2×2 k-mesh, a smearing of 0.2 eV, coarser grids, larger cores for a host's late metals, and plane waves that fade out around 390 eV. r²SCAN's energies are single points at those structures, on a 5×5×5 mesh (interpolated from a coarser one) with that cutoff at 510 eV and a search for lower electronic and magnetic states, and are extrapolated from a smearing of 0.1 eV to none. PBEsol, RPBE and optB86b-vdW gave single points on the coarse mesh, with spin only where r²SCAN has moments and with those structures stretched to each one's own lattice, and take r²SCAN's correction for the mesh.", "definitions": "A solution energy is that of putting one guest atom in the crystal, and is positive where that costs energy. The guest comes from body-centred cubic Fe, whose atoms' moments, in μB, are 2.6 in r²SCAN, 2.1 in PBEsol, 2.2 in RPBE and 2.1 in optB86b-vdW. A removed host atom goes to a reservoir at either of two limits. Each is where the host meets that pure element (face-centred cubic Ni; diamond-cubic Si) or, if that comes first, where the other element's vacancies cost nothing. Each method has its own limits, which are named as in r²SCAN. These are outer bounds, which ignore antisites, the host's other compounds and any that the guest would form. A relaxation volume is by how much the defect would swell a free crystal, from the cell's pressure. The strain energy is roughly what that swelling would take off the solution energy, and hasn't been taken off. A route's highest saddle includes the making of any vacancy, and so is its activation energy in equilibrium, along its easiest direction. Routes and sites that aren't listed aren't compared, and may be lower.", "known_errors": "These solution energies haven't been checked against measurements. Interstitials' barriers in compounds haven't been checked against measurements. In compounds, activation energies were on average 51% off the measured ones, and 9 of 10 were too high. That misses our mark for the values. In tests, a final mesh 1.6 times as dense moved 9 solution energies by 0.03 eV on average (0.9% of their size, and 0.06 eV at most). Cells of twice the size moved 15 solution energies by 0.05 eV on average (1.4% of their size, and 0.19 eV at most). VASP in our DFT code's place moved 9 solution energies by 0.01 eV on average (0.3% of their size, and 0.03 eV at most).", "doubts": ["Some of these results are doubtful; see the notes after them."], "host": {"name": "NiSi₂", "structure": "fluorite", "space_group": "Fm-3m (225)", "r²SCAN lattice constants, Å": [5.386, 5.386, 5.386], "r²SCAN bulk modulus, GPa": 161, "supercell": "192 sites, at least 15.23 Å from their images", "formation energy, eV per atom": {"r²SCAN": -0.35, "PBEsol": -0.45, "RPBE": -0.31, "optB86b-vdW": -0.33}, "r²SCAN mean Bader charges, e": {"Ni": -0.97, "Si": 0.49}, "r²SCAN chemical potentials, in eV from the pure elements'": {"Ni-rich (where Si vacancies cost nothing)": {"Ni": -0.71, "Si": -0.17}, "Si-rich": {"Ni": -1.05, "Si": 0.0}}}, "sites": {"on the Ni site": {"solution energy, eV": {"against pure Ni": {"r²SCAN": -0.45, "PBEsol": -0.83, "RPBE": -0.53, "optB86b-vdW": -0.69}, "Ni-rich (where Si vacancies cost nothing)": {"r²SCAN": -1.16, "PBEsol": -0.83, "RPBE": -0.53, "optB86b-vdW": -0.69}, "Si-rich": {"r²SCAN": -1.5, "PBEsol": -2.18, "RPBE": -1.47, "optB86b-vdW": -1.67}}, "agreement": "r²SCAN, PBEsol, RPBE and optB86b-vdW put its value against pure Ni from -0.83 to -0.45 eV, a spread of 84% of r²SCAN's value.", "in r²SCAN": {"guest's nearest atoms' distances, Å": {"Si": [2.3, 2.3, 2.3, 2.3, 2.3, 2.3, 2.3, 2.3]}, "guest's Bader charge, e": -0.8, "guest's Bader volume, Å³": 12.5, "guest's moment, μB": 0.0, "relaxation volume, Å³": -5.2, "those distances in the perfect crystal, Å": {"Si": [2.33, 2.33, 2.33, 2.33, 2.33, 2.33, 2.33, 2.33]}, "guest's distance from the site, Å": 0.0, "largest move of a host atom, Å": 0.03, "strain energy of the fixed cell, eV": 0.01, "atoms around the guest (x y z from it, Å)": "Si 1.33 1.33 1.33; Si 1.33 1.33 -1.33; Si -1.33 -1.33 -1.33; Si 1.33 -1.33 -1.33; Si -1.33 1.33 -1.33; Si -1.33 1.33 1.33; Si 1.33 -1.33 1.33; Si -1.33 -1.33 1.33"}}, "on the Si site": {"solution energy, eV": {"against pure Si": {"r²SCAN": -0.1, "PBEsol": 0.3, "RPBE": 0.22, "optB86b-vdW": 0.21}, "Ni-rich (where Si vacancies cost nothing)": {"r²SCAN": -0.27, "PBEsol": -0.38, "RPBE": -0.25, "optB86b-vdW": -0.28}, "Si-rich": {"r²SCAN": -0.1, "PBEsol": 0.3, "RPBE": 0.22, "optB86b-vdW": 0.21}}, "agreement": "r²SCAN, PBEsol, RPBE and optB86b-vdW put its value against pure Si from -0.10 to 0.30 eV, a spread of 400% of r²SCAN's value, and differ on its sign.", "in r²SCAN": {"guest's nearest atoms' distances, Å": {"Ni": [2.47, 2.47, 2.48, 2.48], "Si": [2.59, 2.59, 2.59, 2.59, 2.59, 2.6]}, "guest's Bader charge, e": 0.42, "guest's Bader volume, Å³": 11.7, "guest's moment, μB": 2.69, "relaxation volume, Å³": -3.8, "those distances in the perfect crystal, Å": {"Ni": [2.33, 2.33, 2.33, 2.33], "Si": [2.69, 2.69, 2.69, 2.69, 2.69, 2.69]}, "guest's distance from the site, Å": 0.0, "largest move of a host atom, Å": 0.14, "strain energy of the fixed cell, eV": 0.0, "atoms around the guest (x y z from it, Å)": "Ni -1.43 -1.43 -1.43; Ni 1.43 1.43 -1.43; Ni 1.43 -1.43 1.43; Ni -1.43 1.43 1.43; Si 0.00 0.00 2.59; Si 0.00 0.00 -2.59; Si 2.59 0.00 0.00; Si 0.00 2.59 0.00; Si 0.00 -2.59 0.00; Si -2.60 0.00 0.00"}}, "added, as an interstitial": {"solution energy, eV": {"r²SCAN": 0.51, "PBEsol": -0.2, "RPBE": 0.23, "optB86b-vdW": 0.1}, "agreement": "r²SCAN, PBEsol, RPBE and optB86b-vdW put it from -0.20 to 0.51 eV, a spread of 139% of r²SCAN's value, and differ on its sign.", "in r²SCAN": {"form": "The guest is on a site of Ni, 0.0 Å from its centre. An atom of Ni (2.8 Å from the guest) lies off the sites, 2.36 Å from an atom of Si.", "guest's nearest atoms' distances, Å": {"Si": [2.3, 2.3, 2.3, 2.3, 2.32, 2.32, 2.32, 2.32], "Ni": [2.78]}, "guest's Bader charge, e": -0.75, "guest's Bader volume, Å³": 12.2, "guest's moment, μB": 0.0, "relaxation volume, Å³": 1.4, "atoms around the guest (x y z from it, Å)": "Si 1.33 1.33 1.33; Si 1.33 1.34 -1.33; Si -1.33 1.34 1.33; Si -1.33 1.33 -1.33; Si 1.37 -1.28 1.37; Si -1.37 -1.28 -1.37; Si 1.37 -1.28 -1.37; Si -1.37 -1.28 1.37; Ni -0.02 -2.78 0.00", "strain energy of the fixed cell, eV": 0.0}}}, "compared": {"Ni-rich (where Si vacancies cost nothing)": {"lowest of these sites": {"r²SCAN": "Ni site", "PBEsol": "Ni site", "RPBE": "Ni site", "optB86b-vdW": "Ni site"}, "each route's highest saddle over the guest on its lowest site, eV": {"as an interstitial": {"r²SCAN": 5.23, "PBEsol": 4.34, "RPBE": 3.93, "optB86b-vdW": 4.22}, "by Ni vacancies": {"PBEsol": 6.9, "RPBE": 6.12, "optB86b-vdW": 6.36}}, "lowest of these routes": {"r²SCAN": "as an interstitial", "PBEsol": "as an interstitial", "RPBE": "as an interstitial", "optB86b-vdW": "as an interstitial"}}, "Si-rich": {"lowest of these sites": {"r²SCAN": "Ni site", "PBEsol": "Ni site", "RPBE": "Ni site", "optB86b-vdW": "Ni site"}, "each route's highest saddle over the guest on its lowest site, eV": {"as an interstitial": {"r²SCAN": 5.57, "PBEsol": 5.69, "RPBE": 4.87, "optB86b-vdW": 5.2}, "by Ni vacancies": {"PBEsol": 5.55, "RPBE": 5.18, "optB86b-vdW": 5.38}}, "lowest of these routes": {"r²SCAN": "as an interstitial", "PBEsol": "by Ni vacancies", "RPBE": "as an interstitial", "optB86b-vdW": "as an interstitial"}}}, "notes_on_the_results": {"doubts": ["The route by Ni vacancies has doubts, which its own record lists."]}, "run_times": ["r²SCAN relaxation of the perfect supercell, in our DFT code (192 atoms): 103 s on 16 vCPUs (AMD EPYC).", "r²SCAN single points at the full cutoff, on the fine mesh with a search for lower electronic states, and on the coarse mesh, in our DFT code, 7 runs (192 to 193 atoms): 52 to 78 s each on one H100.", "single points in PBEsol, RPBE, optB86b-vdW, in our DFT code, 4 runs (192 to 193 atoms): 13 to 159 s each on one H100.", "relaxations of a reference crystal or molecule in each functional, in our DFT code, 8 runs (1 to 8 atoms): 6 to 20 s each on 8 vCPUs (AMD EPYC).", "a search for single sites' forms with the learned potential PET-MAD-S 1.6, which only proposes structures, 2 runs (192 atoms): 143 to 383 s each on 8 vCPUs (AMD EPYC, Intel Xeon).", "r²SCAN relaxations of one site, in our DFT code, 2 runs (192 atoms): 473 to 1,334 s each on 8 vCPUs (AMD EPYC 9755, Intel Xeon 6975P-C).", "a search for forms and paths with the learned potential PET-MAD-S 1.6, which only proposes structures, 2 runs (193 atoms): 5,258 to 5,354 s each on 16 vCPUs (Intel Xeon).", "a stretch of the search for the lowest path, which is many r²SCAN relaxations and elastic bands, in our DFT code, 2 runs (193 atoms): 503 to 1,321 s each on one H100.", "a search for forms and paths with the learned potential PET-OMat-S 1.0, which only proposes structures (193 atoms): 8,057 s on 8 vCPUs (AMD EPYC)."]}